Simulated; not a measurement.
{"formula": "C6H6Cl2N2OPd", "space_group": "P2_1/c", "property": "relaxed structure and formation energy", "method": {"name": "r²SCAN+rVV10", "program": "dft", "known_error": "On molecular and organic crystals with hydrogen in our tests, none with a Hubbard U, it put 14 formation energies 0.1 eV per atom below their measured enthalpies, and made volumes 5% too small, on average. Its competing phases and elements may have used any of our builds. Put on one zero, their energies agreed within 0.13 meV per atom in nine of ten, but about one magnetic run in fifty ended in another state."}, "notes": ["The hull is built from a list of measured and predicted phases of these elements, in the same method. Most of those were relaxed by a learned potential and then loosely by DFT, which in a few left the potential's cell as it was.", "In our tests the cohesive energies of 22 transition metals missed by 0.4 eV per atom on average, and a compound carries its elements' errors in proportion.", "The formation energy leaves out zero-point energy, which matters with so much hydrogen.", "The cohesive energy is relative to free atoms, and not to free molecules.", "An organic compound can lie far above the hull and still keep, since its bonds change only over high barriers.", "The groups are judged by their atoms' distances, and leave out bonds to metals.", "A label such as C1 counts that element's sites, in the structure's order.", "Our list of phases has no other structure of this formula, so none was compared.", "In a crystal of molecules, the gap in r²SCAN+rVV10 was typically 35 to 45% narrower than by G₀W₀ in our tests."], "values": {"formation_energy_eV_per_atom": -0.198, "energy_above_hull_meV_per_atom": 303, "cohesive_energy_eV_per_atom": 4.63, "band_gap_eV": 2.27, "gap_is_direct": false, "least_direct_gap_eV": 2.33, "density_g_per_cm3": 2.34, "volume_Å3_per_atom": 11.79, "magnetic_order": "none", "covalent_groups_of_non_metals_per_formula_unit": {"C6H6N2O": 1}, "dimensions_of_bonding": 0, "is_polar": false, "nearest_neighbours_Å": {"O–H": 0.99, "C–H": 1.08, "C–N": 1.29, "Pd–N": 1.98, "H–Cl": 2.22, "Pd–Cl": 2.3}, "neighbours": {"Pd": "2 N at 1.98 and 2.03 Å (80° apart) and 2 Cl at 2.30 Å [PdN₂Cl₂ square, angles 80 to 96°]", "C1 and C4": "1 H at 1.08 Å, 1 N at 1.29 to 1.34 Å and 1 C at 1.39 to 1.44 Å (N–C–C 115 to 122°)", "C2, C5 and C6": "1 H at 1.08 Å and 2 C at 1.38 to 1.39 Å (C–C–C 119°)", "C3": "1 N at 1.36 Å and 2 C at 1.39 and 1.44 Å", "O": "1 H at 0.99 Å and 1 N at 1.35 Å", "N1": "2 C at 1.34 and 1.36 Å (119° apart) and 1 Pd at 2.03 Å", "N2": "1 C at 1.29 Å, 1 O at 1.35 Å (C–N–O 117°) and 1 Pd at 1.98 Å", "H1, H3, H4, H5 and H6": "1 C at 1.08 Å", "H2": "1 O at 0.99 Å, facing 1 Cl at 2.22 Å (O–H···Cl 142°)", "Cl1": "1 H at 2.22 Å (bonded to another atom) and 1 Pd at 2.30 Å", "Cl2": "1 Pd at 2.30 Å"}, "lowest_mixture_of_other_formulas": [{"formula": "NH4Cl", "space_group": "P-43m", "share_of_atoms": 0.333, "formation_energy_eV_per_atom": -0.706, "structure_is_from": "the Materials Project"}, {"formula": "C", "share_of_atoms": 0.306}, {"formula": "(NH4)2PdCl4", "space_group": "P422", "share_of_atoms": 0.208, "formation_energy_eV_per_atom": -0.715, "structure_is_from": "our own calculations"}, {"formula": "CO2", "space_group": "Pa-3", "share_of_atoms": 0.083, "formation_energy_eV_per_atom": -1.384, "structure_is_from": "the Materials Project"}, {"formula": "Pd", "share_of_atoms": 0.042}, {"formula": "N2", "space_group": "P4_2/mnm", "share_of_atoms": 0.028, "formation_energy_eV_per_atom": -0.047, "structure_is_from": "the Materials Project"}], "energy_above_that_mixture_meV_per_atom": 303}, "measured": ["Measured at 200 K: a = 6.173 Å, b = 15.948 Å, c = 9.114 Å and β = 100.51° (Zeitschrift für Kristallographie - New Crystal Structures 226, 525, 2011; COD 8103220). The relaxed volume is 3.8% smaller. In the measured cell, the relaxed fractional coordinates put every atom but H within 0.06 Å of its measured place, and every H within 0.24 Å. A measured place of H is often rough, above all where it was found with X-rays, which hardly see H and put it too near the atom that it is bonded to.", "Measured: volume 12.25 Å³/atom (200 K, diffraction)."], "structure": {"cell": {"a": 6.086, "b": 15.855, "c": 8.989, "beta": 101.99}, "sites": [["Pd", "4e", 0.0116, 0.2238, 0.0503], ["C", "4e", 0.1351, 0.5968, 0.9008], ["C", "4e", 0.2582, 0.5372, 0.8397], ["C", "4e", 0.3092, 0.7061, 0.7967], ["C", "4e", 0.3287, 0.7039, 0.2833], ["C", "4e", 0.4088, 0.5639, 0.7526], ["C", "4e", 0.435, 0.6495, 0.7311], ["O", "4e", 0.2054, 0.5754, 0.3361], ["N", "4e", 0.1596, 0.6794, 0.8798], ["N", "4e", 0.1958, 0.6603, 0.3474], ["H", "4e", 0.0125, 0.58, 0.9675], ["H", "4e", 0.0918, 0.5551, 0.3915], ["H", "4e", 0.2335, 0.0292, 0.3596], ["H", "4e", 0.4466, 0.6746, 0.2238], ["H", "4e", 0.4472, 0.1734, 0.834], ["H", "4e", 0.5047, 0.5187, 0.7019], ["Cl", "4e", 0.1817, 0.1005, 0.9987], ["Cl", "4e", 0.2333, 0.1941, 0.4309]], "relaxed_in": "r²SCAN+rVV10", "before_relaxation": {"source": "a measured one from the Crystallography Open Database", "space_group": "P2_1/c", "cell": {"a": 6.173, "b": 15.948, "c": 9.114, "beta": 100.51}, "sites": [["Pd", "4e", 0.0074, 0.2236, 0.0486], ["C", "4e", 0.1352, 0.5975, 0.9002], ["C", "4e", 0.2556, 0.5382, 0.8393], ["C", "4e", 0.3144, 0.7053, 0.8003], ["C", "4e", 0.3358, 0.7045, 0.2881], ["C", "4e", 0.4082, 0.5641, 0.7561], ["C", "4e", 0.4388, 0.6494, 0.7371], ["O", "4e", 0.2148, 0.5757, 0.3381], ["N", "4e", 0.1622, 0.6794, 0.8813], ["N", "4e", 0.203, 0.6606, 0.3492], ["H", "4e", 0.0297, 0.5793, 0.9573], ["H", "4e", 0.124, 0.559, 0.382], ["H", "4e", 0.2333, 0.0199, 0.3546], ["H", "4e", 0.4417, 0.6796, 0.238], ["H", "4e", 0.4556, 0.1687, 0.819], ["H", "4e", 0.4915, 0.5242, 0.7124], ["Cl", "4e", 0.1734, 0.1017, 0.9951], ["Cl", "4e", 0.2273, 0.1946, 0.4305]]}}, "notes_on_the_results": {"notes": ["DFT reaches this structure both by itself and after a learned potential has taken the relaxation's first steps. No distortion of lower symmetry was looked for, except any that an order of spins or orbitals brings, so the crystal may be unstable against one.", "The strongest bonds, judged by their lengths, form separate PdC₆ON₂H₆Cl₂ groups, and the shortest contact between those is O–H at 2.39 Å. Between atoms other than H it is O–Cl at 3.17 Å.", "The formation energy is relative to fcc Pd (ferromagnetic in r²SCAN+rVV10, unlike the real metal; the moments lower that metal by about 10 meV per Pd atom), graphite, O₂ molecules, N₂ molecules, H₂ molecules and Cl₂ molecules.", "The relaxed crystal is itself among the listed phases, and the Materials Project or the COD lists a sample in its space group.", "No moments survive from a start with parallel spins.", "The band gap is indirect, from a point near k = (0.14, 0, 0.3) to a point near k = (0, 0.3, 0). The least direct gap lies at a point near k = (0.11, 0.17, 0.22). Here k is in the reciprocal axes of the conventional cell."]}, "run_times": {"relaxation_and_ground_state": ["The learned potential PET-MAD, first guess at the structure, which DFT may not use (72 atoms): 53 s on 4 vCPUs (AMD EPYC).", "r²SCAN+rVV10 single point, 2 runs (72 atoms, 12 k-points, spin-polarised): 17 to 27 s each on 16 vCPUs (Intel Xeon).", "r²SCAN+rVV10 relaxation, 4 runs (72 atoms): from 12 s (12 k-points, 2 steps) to 58 s (12 k-points, 12 steps) on 16 vCPUs, summing to 2.0 min.", "r²SCAN+rVV10 single point with band energies, 3 runs (72 atoms, 12 k-points): from 15 s (bands at 9 k-points) to 41 s (bands at 46 k-points) on 16 vCPUs (Intel Xeon), summing to 89 s.", "Together these used 72 vCPU-minutes."]}}